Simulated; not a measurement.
{"formula": "Na2Ti2As2O", "space_group": "I4/mmm", "property": "sound speeds, the Debye temperature, and rough estimates of the thermal conductivity", "method": {"name": "Christoffel's equation for sound, starting from the crystal as relaxed in rVV10", "program": "VASP 6.6.1", "in_general": "The elastic constants, from strained cells in the ground state's own method, give the speeds and the Debye temperature. Cahill's model gives the conductivity of a glass, and Slack's formula a rough one for the crystal, with no scattering calculated and the anharmonicity guessed from Poisson's ratio. In our test on 51 measured crystals, with r²SCAN's elastic constants, Slack's was typically off by a factor of 2.6, either way. The ground state's own program gives the stresses. Our own scripts fit the elastic constants to them, and apply the published formulas.", "caveats": ["The ground state's runs didn't search the filling of the open d or f shell, so a state of lower energy, perhaps with a gap, may have been missed."]}, "structure": {"cell": {"a": 4.085, "c": 15.308}, "sites": [["Na", "4e", 0, 0, 0.1821], ["Ti", "4c", 0, 0.5, 0], ["As", "4e", 0, 0, 0.3803], ["O", "2a", 0, 0, 0]], "relaxed_in": "rVV10", "starting_structure": "a calculated one from the Materials Project"}, "values": {"longitudinal_sound_speed_of_a_polycrystal_in_km/s": null, "shear_sound_speed_of_a_polycrystal_in_km/s": null, "Debye_mean_of_the_sound_speeds_in_km/s": null, "highest_sound_speed_in_any_direction_in_km/s": null, "lowest_sound_speed_in_any_direction_in_km/s": null, "acoustic_impedance_of_a_polycrystal_in_MRayl": null, "Debye_temperature_from_the_elastic_constants_in_K": null, "least_lattice_thermal_conductivity_at_300_K_by_Cahill's_model_in_W/(m_K)": null, "lattice_thermal_conductivity_at_300_K_by_Slack's_formula_in_W/(m_K)": null}, "notes_on_the_results": {"notes": ["Sound, from the elastic constants by VASP's rVV10: not settled. A strained cell lies 0.7 meV per atom lower than it would if its stress were linear in the strain, so the stresses give no reliable elastic constants. That can happen where a strain lets an open shell's orbitals or spins settle into another state, or where the crystal is near an instability."]}, "run_times": {"this_calculation": ["The learned potential PET-OMat, finite-difference Hessian to precondition DFT's relaxation, 5 runs (7 atoms): 10 to 11 s each on 4 vCPUs (AMD EPYC), summing to 52 s.", "VASP, rVV10 relaxation in a fixed cell for the elastic constants, 5 runs (7 atoms, 17×17×17 k-mesh, spin-polarised, 3 steps): 55 min to 3.6 h each on 16 vCPUs, summing to 10 h.", "Together these used 160 vCPU-hours."]}}